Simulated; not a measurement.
{"formula": "KB5O7(OH)2·H2O", "space_group": "P2_1/c", "property": "relaxed structure and formation energy", "method": {"name": "r²SCAN+rVV10", "program": "dft", "known_error": "On layered crystals in our tests, it missed measured formation enthalpies by 0.08 eV per atom and volumes by 1.9% on average. Its competing phases and elements may have used any of our builds. Put on one zero, their energies agreed within 0.13 meV per atom in nine of ten, but about one magnetic run in fifty ended in another state."}, "notes": ["The hull is built from a list of measured and predicted phases of these elements, in the same method. Most of those were relaxed by a learned potential and then loosely by DFT, which in a few left the potential's cell as it was.", "The formation energy leaves out zero-point energy, which matters with so much hydrogen.", "A label such as H1 counts that element's sites, in the structure's order.", "The formation energy is relative to bcc K, H₂ molecules, α-rhombohedral B and O₂ molecules.", "Our list of phases has no other structure of this formula, so none was compared.", "The gap in r²SCAN+rVV10 is typically 20 to 30% too narrow, by our tests."], "structure": {"cell": {"a": 9.415, "b": 7.384, "c": 11.275, "beta": 97.55}, "sites": [["K", "4e", 0.1705, 0.068, 0.2331], ["H", "4e", 0.4057, 0.1784, 0.4848], ["H", "4e", 0.4071, 0.6925, 0.78], ["H", "4e", 0.4431, 0.6572, 0.6071], ["H", "4e", 0.4596, 0.0664, 0.7238], ["B", "4e", 0.068, 0.6917, 0.0656], ["B", "4e", 0.1329, 0.0921, 0.9281], ["B", "4e", 0.2041, 0.5497, 0.2451], ["B", "4e", 0.2485, 0.0242, 0.5372], ["B", "4e", 0.3297, 0.6133, 0.4501], ["O", "4e", 0.042, 0.1981, 0.986], ["O", "4e", 0.1062, 0.6854, 0.1851], ["O", "4e", 0.1202, 0.0775, 0.8081], ["O", "4e", 0.1387, 0.5909, 0.9884], ["O", "4e", 0.2358, -0.0021, 1.0023], ["O", "4e", 0.2776, 0.05, 0.6574], ["O", "4e", 0.3134, 0.6385, 0.33], ["O", "4e", 0.3189, 0.1098, 0.4557], ["O", "4e", 0.4377, 0.6975, 0.5208], ["O", "4e", 0.4432, 0.5895, 0.7371]], "relaxed_in": "r²SCAN+rVV10", "before_relaxation": {"source": "a measured one from the Crystallography Open Database", "space_group": "P2_1/c", "cell": {"a": 9.482, "b": 7.518, "c": 11.415, "beta": 97.28}, "sites": [["K", "4e", 0.1735, 0.0703, 0.2317], ["H", "4e", 0.394, 0.162, 0.484], ["H", "4e", 0.407, 0.687, 0.778], ["H", "4e", 0.436, 0.672, 0.581], ["H", "4e", 0.483, 0.071, 0.732], ["B", "4e", 0.0666, 0.6907, 0.0684], ["B", "4e", 0.1313, 0.0929, 0.9251], ["B", "4e", 0.2007, 0.5505, 0.2444], ["B", "4e", 0.2457, 0.0197, 0.5387], ["B", "4e", 0.3261, 0.611, 0.4463], ["O", "4e", 0.042, 0.1988, 0.9823], ["O", "4e", 0.1029, 0.6818, 0.1857], ["O", "4e", 0.1183, 0.0767, 0.8072], ["O", "4e", 0.1385, 0.5943, 0.9913], ["O", "4e", 0.2336, 0.0007, 0.9982], ["O", "4e", 0.274, 0.0474, 0.6573], ["O", "4e", 0.3091, 0.6371, 0.3285], ["O", "4e", 0.3169, 0.1031, 0.4582], ["O", "4e", 0.4325, 0.6941, 0.5142], ["O", "4e", 0.4436, 0.5934, 0.7351]]}}, "values": {"formation_energy_eV_per_atom": -2.174, "energy_above_hull_meV_per_atom": 0, "cohesive_energy_eV_per_atom": 5.69, "band_gap_eV": 6.84, "gap_is_direct": true, "least_direct_gap_eV": 6.84, "density_g_per_cm3": 2.2, "volume_Å3_per_atom": 9.71, "magnetic_order": "none", "dimensions_of_bonding": 2, "is_polar": false, "nearest_neighbours_Å": {"H–O": 0.98, "B–O": 1.35, "K–O": 2.72}, "neighbours": {"K": "10 O at 2.72 to 3.16 Å [2 more O at 3.56 Å]", "H1, H2 and H3": "1 O at 0.98 to 1.01 Å, facing 1 O at 1.55 to 1.74 Å (O–H···O 159 to 177°)", "H4": "1 O at 0.98 Å, facing 1 O at 1.78 Å (O–H···O 173°)", "B1, B2, B4 and B5": "3 O at 1.35 to 1.39 Å", "B3": "4 O (1 at 1.46, 2 at 1.47 and 1 at 1.48 Å)", "O1, O4 and O6": "2 B at 1.36 to 1.48 Å (118 to 127° apart) and 1 K at 3.04 to 3.16 Å", "O2 and O3": "2 B at 1.35 to 1.47 Å (124° apart) and 2 K at 2.81 to 3.00 Å", "O5": "2 B at 1.38 and 1.39 Å (118° apart) and 1 K at 2.80 Å", "O7": "2 B at 1.36 and 1.47 Å (125° apart)", "O8": "1 H at 0.98 Å, 1 B at 1.36 Å and 1 K at 2.72 Å", "O9": "1 H at 1.01 Å and 1 B at 1.36 Å", "O10": "2 H at 0.98 and 0.99 Å (106° apart) and 1 K at 2.81 Å"}, "shortest_distances_of_other_pairs_Å": {"K–B": 3.39}, "lowest_mixture_of_other_formulas": [{"formula": "K2B10O14(OH)4·H2O", "space_group": "P-1", "share_of_atoms": 0.822, "formation_energy_eV_per_atom": -2.257, "structure_is_from": "the Materials Project"}, {"formula": "H3BO3", "space_group": "P3_2", "share_of_atoms": 0.117, "formation_energy_eV_per_atom": -1.633, "structure_is_from": "the Materials Project"}, {"formula": "K2B4O5(OH)4·H2O", "space_group": "P-1", "share_of_atoms": 0.061, "formation_energy_eV_per_atom": -1.992}], "energy_above_that_mixture_meV_per_atom": -6}, "measured": ["Measured at an unlisted temperature: a = 9.482 Å, b = 7.518 Å, c = 11.415 Å and β = 97.28° (Zhang et al., Crystal Growth & Design, 2004; COD 4505060). The relaxed volume is 3.7% smaller. In the measured cell, the relaxed fractional coordinates put every atom but H within 0.09 Å of its measured place, and every H within 0.32 Å. A measured place of H is often rough, above all where it was found with X-rays, which hardly see H and put it too near the atom that it is bonded to.", "Measured: volume 10.09 Å³/atom (293 K, diffraction)."], "notes_on_the_results": {"notes": ["DFT reaches this structure both by itself and after a learned potential has taken the relaxation's first steps. No distortion of lower symmetry was looked for, except any that an order of spins or orbitals brings, so the crystal may be unstable against one.", "Through their 3 O, B1 and B2 each share corners with 3 B (B–O–B 118 to 127°). Through its 4 O, B3 shares corners with 4 B (B–O–B 123 to 125°). Through their 3 O, B4 and B5 each share corners with 2 B (B–O–B 118 to 125°). That count leaves out K.", "The strongest bonds, judged by their lengths, form layers, and the shortest contact between those is H–O at 1.74 Å. Between atoms other than H it is O–O at 2.68 Å.", "The relaxed crystal is itself among the listed phases, one from the Materials Project, and the Materials Project or the COD lists a sample in its space group.", "No moments survive from a start with parallel spins.", "The band gap is direct, at Γ."]}, "run_times": {"relaxation_and_ground_state": ["The learned potential PET-MAD, first guess at the structure, which DFT may not use (80 atoms): 19 s on 4 vCPUs (Intel Xeon).", "r²SCAN+rVV10 single point, 2 runs (80 atoms, 18 k-points, spin-polarised): 12 to 21 s each on 16 vCPUs (AMD EPYC).", "r²SCAN+rVV10 relaxation, 3 runs (80 atoms): from 24 s (12 k-points, 8 steps) to 26 s (18 k-points, 8 steps) on 16 vCPUs (AMD EPYC), summing to 75 s.", "r²SCAN+rVV10 single point with band energies, 2 runs (80 atoms, 18 k-points): 12 s (bands at 5 k-points) and 32 s (bands at 58 k-points) on 16 vCPUs (AMD EPYC).", "Together these used 42 vCPU-minutes."]}}